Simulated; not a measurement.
{"what": "The least recoil energy that knocks N off a surface, as in sputtering and in the ion step of plasma atomic layer etching", "surface": "a rearranged form of bare β-Si₃N₄(0001)", "kick": "It's given to the N atom, along the outward normal.", "series": "Other records change the material, its ending, the modifier, its coverage, the kicked atoms or the angle.", "method": "Born–Oppenheimer molecular dynamics in plane-wave PAW DFT, with r²SCAN in VASP, a cutoff of 400 eV and no dipole correction. It has Γ alone, Gaussian smearing of 0.08 eV, whose free energy it follows, and the PAW files H, N and Si.", "search": "The kicked atoms are given one common velocity, and the rest start still, at 0 K. Velocity Verlet moves them on VASP's forces, with no thermostat and a time step that keeps each move under about 0.1 Å. As bonds stretch, the electrons are solved again from spin-polarised starts, and a lower state is taken. A trial near the threshold then goes back to about where that state became the lower. The energy that it still gains is added to the outward motion of the kicked atoms and their ligands. A trial ends once the leading atom has turned back, or has come clear, with whatever it carries, by 2.5 Å more than the covalent radii's sum and at least 4 Å, or by 0.8 Å less once it's over the whole slab and pulled by under 0.2 eV/Å. One that does neither in 1.6 ps or 700 steps, or that nears the slab's next image, counts as not leaving. One that is clear counts as leaving if it has energy to spare. That is its kinetic energy along the normal, less the binding that remains and the numerical drift of the total energy, of which a hot molecule, or one with atoms that weren't kicked, is charged only its rise's share. The binding comes from the slab and the fragment calculated apart, each neutral and as it stands. Kicks are tried until one that takes it off and one that doesn't lie within 6%. That assumes that a stronger kick never does less, which can fail where the atom runs into others or can take them with it. Where that seemed likely, a weaker kick was tried too.", "limits": "This is one site and one direction, and counts only the first flight. What leaves is taken to be neutral, and the electrons stay in their lowest state that was found. Their total spin is free to change, which a real flight may be too quick for, and would then cost more. There are no vibrations, which would spread the threshold, and no spin–orbit coupling, which would lower it for a heavy open-shell atom. It isn't the ion energy at which sputtering begins, since an ion passes on only part of its energy, and that has to be turned outwards.", "check_against_measurements": "Three thresholds in r²SCAN were checked against electron-beam damage. A threshold's largest part is the energy to free an atom, which was checked by 24 elements' cohesive energies, without zero-point or spin–orbit terms. In r²SCAN those are a mean of 0.36 eV (6%) off, and the differences between elements 0.51 eV (25%), of which 94% have the right sign. The three thresholds meet the marks that were set beforehand, and those differences miss theirs, of 20%. Neither check has a surface of this sort, so it's unchecked.", "slab": "H₁₈N₆₀Si₄₅, over 150 Å². The slab was cut from the bulk crystal, with five atomic planes. Its lowest layers are held at the bulk's places, and their cut bonds are capped with H. Its top was annealed with the learned potential PET-MAD-S 1.6, and r²SCAN+rVV10 then chose among several forms. This is the cleaved face, whose threefold Si and twofold N atoms have states in the gap. The crystal's own narrow channels run straight through the slab, to its held back. All that, and any count in its name, describes the surface as it was first made. A further search with nothing added, on learned potentials and then in DFT, found a rearranged form, which is the start here. Its energy against the first, in eV a cell, is -1.51 in r²SCAN+rVV10, -1.93 in RPBE and -1.71 in rev-vdW-DF2. Back bonds broken: 3 Si–N. New ones: 9 Si–N. Pairs of tetrahedra that share an edge, which may be unusually reactive: 9, against 0 at first. A real surface needn't have this form. Its lattice is r²SCAN+rVV10's, from our DFT code. Its free atoms were relaxed in r²SCAN in VASP, to a largest force of 0.03 eV/Å.", "threshold_in_r²SCAN": {"eV": 8.59, "between_eV": [8.36, 8.82], "found": "as the middle of those two kicks, to within 2.7%", "the_N_leaves_just_above_it_as": "N", "ratio_to_the_frozen_removal_energy": 1.15}, "the_kicked_atoms": {"about": "In r²SCAN, before the kick. Bonds are judged by distance, up to 1.25 times the covalent radii's sum, but none is counted between a compound's cations, and only one for an H on a non-metal. Bader's charges scatter by about 0.1 e between like atoms.", "kicked_mass_Da": 14.0, "depth_of_the_N_under_the_highest_atom_Å": 0.0, "bonds_to_the_rest_Å": {"N–Si": [1.63, 1.68]}, "Bader_charges_e": {"the_kicked_N": -2.13, "mean_of_the_atoms_that_hold_it": {"Si": 2.95}}, "the_slab's_gap_on_these_k_points_eV": 3.23}, "frozen_removal_energy": {"about": "The energy to take the kicked atoms far away with every atom frozen, theirs and the slab's, as single points on the r²SCAN structure. The slab and the free atoms are each neutral, and each the lowest that a few starting spins led to. The other methods start from r²SCAN's electronic states, and only rVV10 has long-range dispersion. Nothing relaxes, so it's more than a desorption energy.", "eV": {"r²SCAN": 7.46, "r²SCAN+rVV10": 7.54, "PBEsol": 8.0, "RPBE": 7.21, "HSE06": 7.47}, "the_methods": "agree that it costs energy", "spread_eV": 0.79, "spread_%_of_r²SCAN's": 10.6, "moments_in_r²SCAN_μB": {"free N": 3, "the slab that is left": 1.0}}, "trials_in_r²SCAN": [{"kick_eV": 8.36, "outcome": "the N turned back", "after_fs": 70, "steps_calculated": 39, "highest_rise_Å": 2.1, "gained_by_changes_of_spin_state_eV": 0.08, "drift_of_the_total_energy_%_of_the_kick": 0.5}, {"kick_eV": 8.82, "outcome": "N leaves", "after_fs": 69, "steps_calculated": 41, "highest_rise_Å": 2.85, "kinetic_energy_along_the_normal_eV": 0.24, "binding_that_remains_eV": 0.1, "spare_eV": 0.1, "gained_by_changes_of_spin_state_eV": 0.15, "drift_of_the_total_energy_%_of_the_kick": 0.5}, {"kick_eV": 10.75, "outcome": "N leaves", "after_fs": 39, "steps_calculated": 39, "highest_rise_Å": 2.98, "kinetic_energy_along_the_normal_eV": 2.62, "binding_that_remains_eV": 0.07, "spare_eV": 2.51, "gained_by_changes_of_spin_state_eV": 0.1, "drift_of_the_total_energy_%_of_the_kick": 0.4}], "least_energy_of_a_particle_that_could_give_the_kick": {"about": "By the kinematics of one elastic head-on collision, from the r²SCAN threshold. They hold only for one direct hit from behind the atom, as by an electron that has crossed a thin foil, and aren't thresholds for a plasma's ions.", "an_ion_eV": {"He": 12.4, "Ne": 8.88, "Ar": 11.2, "Kr": 17.5, "Xe": 24.7}, "an_electron_keV": 52.2}, "tests_of_the_method": {"The frozen removal energy in r²SCAN on a shifted 2×2 mesh": {"eV": 7.47, "difference_eV": 0.0, "difference_%": 0.1}}, "structure": {"about": "In Å, with atoms counted from 0.", "cell": [[13.158, 0.0, 0.0], [-6.579, 11.395, 0.0], [0.0, 0.0, 21.5]], "symbols": ["Si", "Si", "Si", "Si", "Si", "Si", "Si", "Si", "Si", "N", "N", "N", "N", "N", "N", "N", "N", "N", "N", "N", "N", "Si", "Si", "Si", "Si", "Si", "Si", "Si", "Si", "Si", "N", "N", "N", "N", "N", "N", "N", "N", "N", "N", "N", "N", "H", "H", "H", "H", "H", "H", "H", "H", "H", "H", "H", "H", "H", "H", "H", "H", "H", "H", "Si", "Si", "Si", "Si", "Si", "Si", "Si", "Si", "Si", "N", "N", "N", "N", "N", "N", "N", "N", "N", "N", "N", "N", "Si", "Si", "Si", "Si", "Si", "Si", "Si", "Si", "Si", "N", "N", "N", "N", "N", "N", "N", "N", "N", "N", "Si", "Si", "Si", "Si", "Si", "Si", "Si", "Si", "Si", "N", "N", "N", "N", "N", "N", "N", "N", "N", "N", "N", "N", "N", "N"], "positions": [[1.52, 2.207, 3.197], [1.52, 9.804, 3.197], [8.099, 6.006, 3.197], [3.908, 4.011, 3.197], [10.487, 0.212, 3.197], [-2.672, 7.809, 3.197], [1.152, 5.177, 3.197], [7.731, 1.378, 3.197], [7.731, 8.975, 3.197], [2.193, 3.798, 3.197], [8.772, 0.0, 3.197], [-4.386, 7.597, 3.197], [-0.203, 9.989, 3.197], [6.376, 6.19, 3.197], [-0.203, 2.392, 3.197], [4.609, 2.426, 3.197], [4.609, 10.023, 3.197], [-1.97, 6.225, 3.197], [-4.406, 10.375, 3.197], [2.173, 6.577, 3.197], [8.752, 2.779, 3.197], [5.059, 1.591, 4.649], [5.059, 9.188, 4.649], [-1.52, 5.39, 4.649], [-3.908, 11.183, 4.649], [2.672, 7.384, 4.649], [9.251, 3.586, 4.649], [-1.152, 10.017, 4.649], [5.427, 6.218, 4.649], [-1.152, 2.42, 4.649], [4.386, 0.0, 4.649], [4.386, 7.597, 4.649], [-2.193, 3.798, 4.649], [0.203, 5.205, 4.649], [6.782, 1.406, 4.649], [6.782, 9.003, 4.649], [1.97, 1.372, 4.649], [1.97, 8.969, 4.649], [8.549, 5.171, 4.649], [4.406, 4.818, 4.649], [10.985, 1.02, 4.649], [-2.173, 8.617, 4.649], [4.546, 1.866, 2.36], [4.546, 9.463, 2.36], [-2.033, 5.664, 2.36], [-3.89, 10.602, 2.359], [2.69, 6.803, 2.359], [9.268, 3.005, 2.359], [-0.657, 10.323, 2.36], [5.922, 6.525, 2.36], [-0.657, 2.727, 2.36], [1.971, 1.461, 2.0], [1.971, 9.058, 2.0], [8.55, 5.26, 2.0], [4.328, 4.775, 2.0], [10.907, 0.976, 2.0], [-2.251, 8.573, 2.0], [0.28, 5.159, 2.0], [6.859, 1.361, 2.0], [6.859, 8.958, 2.0], [1.441, 2.179, 6.114], [1.441, 9.777, 6.114], [8.02, 5.979, 6.113], [3.917, 4.001, 6.066], [10.497, 0.203, 6.066], [-2.662, 7.801, 6.066], [1.23, 5.111, 6.068], [7.809, 1.312, 6.068], [7.809, 8.909, 6.067], [2.232, 3.707, 6.085], [8.812, -0.091, 6.085], [-4.347, 7.505, 6.085], [-0.248, 10.093, 6.104], [6.331, 6.295, 6.104], [-0.248, 2.496, 6.104], [4.734, 2.447, 6.146], [4.735, 10.043, 6.146], [-1.845, 6.246, 6.146], [-4.386, 10.367, 6.102], [2.193, 6.569, 6.102], [8.772, 2.771, 6.102], [5.327, 1.724, 7.647], [5.327, 9.32, 7.647], [-1.252, 5.522, 7.647], [-3.886, 11.274, 7.575], [2.693, 7.475, 7.576], [9.272, 3.677, 7.575], [-1.207, 10.127, 7.566], [5.372, 6.329, 7.566], [-1.208, 2.53, 7.566], [4.414, 7.799, 7.794], [0.418, 4.921, 7.626], [6.997, 1.123, 7.626], [6.997, 8.72, 7.626], [1.612, 1.214, 7.514], [1.612, 8.811, 7.514], [8.192, 5.013, 7.513], [4.186, 5.1, 7.317], [10.765, 1.302, 7.317], [-2.393, 8.899, 7.317], [0.411, 0.406, 8.607], [0.411, 8.003, 8.607], [6.99, 4.206, 8.606], [4.402, 4.398, 8.89], [4.401, 11.994, 8.891], [-2.178, 8.196, 8.891], [1.668, 5.195, 8.841], [8.246, 1.398, 8.842], [-4.911, 8.994, 8.841], [9.416, 0.476, 9.496], [-1.064, 6.861, 8.727], [5.915, 5.509, 9.042], [-4.829, 10.684, 8.972], [5.515, 3.063, 8.728], [8.329, 3.088, 8.972], [2.838, 4.274, 9.497], [1.75, 6.886, 8.972], [5.515, 10.659, 8.727], [-2.165, 4.001, 7.793], [-0.664, 1.711, 9.042], [-3.742, 8.073, 9.497], [-0.664, 9.307, 9.041], [-2.165, 11.598, 7.794]], "held_atoms": [0, 1, 2, 3, 4, 5, 6, 7, 8, 9, 10, 11, 12, 13, 14, 15, 16, 17, 18, 19, 20, 21, 22, 23, 24, 25, 26, 27, 28, 29, 30, 31, 32, 33, 34, 35, 36, 37, 38, 39, 40, 41, 42, 43, 44, 45, 46, 47, 48, 49, 50, 51, 52, 53, 54, 55, 56, 57, 58, 59], "kicked_atoms": [109], "direction_of_the_kick": [0, 0, 1], "moves_of_over_0.2_Å_by_the_end_of_the_trial_at_8.82_eV": {"N 98": [-0.13, -0.08, 0.29], "Si 104": [0.24, 0.04, 0.28], "Si 107": [-0.19, -0.02, 0.31], "N 109": [0.42, 0.99, 2.85]}}, "run_times": ["r²SCAN relaxation in VASP (123 atoms): 305 s on 32 vCPUs (AMD EPYC).", "single point in VASP (r²SCAN), 6 runs (122 to 123 atoms): 78 to 1,112 s each on 32 vCPUs (AMD EPYC, Intel Xeon).", "single points of a free atom or molecule in VASP, in several spin states (r²SCAN) (1 atoms): 18 s on 16 vCPUs (AMD EPYC).", "a leg of a r²SCAN trajectory in VASP, 5 runs (123 atoms): 614 to 4,576 s each on 32 vCPUs (AMD EPYC).", "single points in VASP (r²SCAN, r²SCAN+rVV10, PBEsol, RPBE), 2 runs (122 to 123 atoms): 122 to 194 s each on 32 vCPUs (AMD EPYC).", "single points of a free atom or molecule in VASP, in several spin states (r²SCAN, r²SCAN+rVV10, PBEsol, RPBE) (1 atoms): 28 s on 16 vCPUs (AMD EPYC).", "r²SCAN single point in VASP, with Bader's charges by critic2 (123 atoms): 148 s on 32 vCPUs (AMD EPYC).", "single points in VASP (r²SCAN, HSE06), 2 runs (122 to 123 atoms): 410 to 964 s each on 32 vCPUs (AMD EPYC, Intel Xeon).", "single points of a free atom or molecule in VASP, in several spin states (r²SCAN, HSE06) (1 atoms): 52 s on 16 vCPUs (AMD EPYC)."]}